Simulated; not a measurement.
{"material": "HfO2 with Sr on 6.25% of the cation sites and compensating vacancies on 3.12% of the O sites, as a (111) film at -2% biaxial strain", "wanted": "its permittivity, stiffness and piezoelectric constants", "series": ["HfO2 with n Sr on cation sites and n anion vacancies, in a cell of 32 formula units, as a (111) film at -2% strain: the number n changes", "Fluorite oxides with 2 Sr on cation sites and 2 anion vacancies, in a cell of 32 formula units, as a (111) film at -2% strain: the host changes", "HfO2 with 2 Sr on cation sites and 2 anion vacancies, in a cell of 32 formula units, as a (111) film: the strain changes", "HfO2 with 2 X on cation sites and 2 anion vacancies, in a cell of 32 formula units, as a (111) film at -2% strain: the element X changes"], "method": "Plane-wave PAW DFT in our DFT code, at 0 K, in a neutral periodic cell of 32 formula units, Hf30Sr2O62, with a smooth cutoff centred at 570 eV (510 in HSE06). Structures were searched with the learned potential PET-MAD, and relaxed on the forces of r²SCAN+rVV10. The cations are in one fixed quasi-random arrangement. Vacancies and guest anions are on the lowest sites that a search of each stress-free phase found. The search for the tetragonal phase leans against forms in which Hf and Zr lose their eighth bond, so such a form can lie lower. The film is a bulk cell with no surfaces, whose plane is held at this strain from the same composition's stress-free polar phase (positive is tensile). It can stretch and shear out of that plane. The other phases are clamped to that plane, each in the lowest of the orientations that fit it best. One that wasn't found may last in an orientation that fits less well. Values in r²SCAN, PBEsol and LDA are each relaxed again in that functional, on its own lattice. Gaps are between the last filled and the first empty level on four k-points that include Γ, after a search for lower electronic states, and HSE06's are on the r²SCAN+rVV10 structures. Optical permittivities and Born charges are by perturbation theory, on k-points that our DFT code refines. The ions' harmonic response, the stiffness and the Berry phases are by finite differences on the k-point (¼, ¼, ¼).", "definitions": "Permittivities are relative and at fixed strain, stiffnesses are at fixed field, and piezoelectric constants are the proper ones. All are those of one domain, with no part from moving walls, hopping defects or a change of phase. Axes 1, 2 and 3 are x, y and z, which lie along or near each cell's a, b and c. In the polar phase a is the long axis, and c points along the polarisation as counted from the fluorite structure. The tetragonal phase has a cell like the fluorite's, and its fourfold axis is that of its largest shift, which is usually a. d33f is along the normal of the film, with the plane across it clamped. A mean is a third of the trace. Stiffnesses are the slopes of the stress in the strained state, and C13 is that of σ3. The effective polar frequency is that at which one vibration with all the Born charges' strength would give the ions' part of the permittivity. The shifts are means along axis 3, for a field or a strain along it, and linearity is tested only there. Coordinations are Hoppe's effective ones.", "known_errors": ["Mean errors of r²SCAN+rVV10 against measurements at room temperature, with marks that were set beforehand: monoclinic and polar fluorites' static permittivity, 17% on 4 values (mark 25%); bulk yttria-stabilised zirconia's static permittivity, 21% on 4 values (mark 20%) and 44% on 1 change with doping, which misses; doped tetragonal and cubic films' static permittivity, 41% on 6 values (mark 25%), which misses; yttria-stabilised zirconia's optical permittivity, 9% on 1 value (mark 10%).", "For HfO2 and its alloys alone, the sizes were off by these amounts: static permittivity −31 to +145% (8 values).", "For ZrO2 and its alloys alone, the sizes were off by these amounts: static permittivity −11 to +27% (6 values); optical permittivity +9% (1 value).", "Laboratories differ by up to about half on these permittivities. Stiffnesses, piezoelectric constants, strained films and uncompensated vacancies weren't checked against measurements.", "Against denser k-meshes, in one or two doped cells, the semilocal permittivities, stiffnesses and e33 moved by 0.2% at most, and the shears' e by under 2%, but the one k-point splits tetragonal HfO2's two equal principal values by up to 6%.", "In 16 polar cells VASP, along our DFT code's patterns of shifts, differed on average by 2.9% in the ions' part of ε33, 3.7% in e33 and 0.6% in C33.", "In 3 doped hafnias, the standard deviation between two or three quasi-random arrangements was 0 to 2% in the monoclinic phase's mean static permittivity, 1 to 5% in the polar one's, 18 to 39% in the tetragonal one's and 7 to 43% in e33.", "In 5 doped zirconias, the standard deviation between two or three quasi-random arrangements was 0 to 1% in the monoclinic phase's mean static permittivity, 1 to 10% in the polar one's, 2 to 7% in the tetragonal one's and 3 to 32% in e33."], "doubts": ["Some of these results are doubtful; see the notes after them."], "phases": {"polar orthorhombic (Pca2₁)": {"mean_static_permittivity": {"r²SCAN+rVV10": 21.4, "r²SCAN": 21.8, "PBEsol": 22.8, "LDA": 22.1}, "static_permittivity_normal_to_the_film": {"r²SCAN+rVV10": 24.3, "r²SCAN": 24.6, "PBEsol": 25.8, "LDA": 24.8}, "static_permittivity_11_22_33": {"r²SCAN+rVV10": [18.7, 20.7, 25.0], "r²SCAN": [19.2, 21.5, 24.7], "PBEsol": [19.9, 22.5, 26.0], "LDA": [19.1, 21.5, 25.8]}, "mean_optical_permittivity": {"r²SCAN+rVV10": 4.63, "r²SCAN": 4.6, "PBEsol": 5.02, "LDA": 5.04}, "e33_C_per_m2": {"r²SCAN+rVV10": -1.83, "r²SCAN": -1.41, "PBEsol": -1.55, "LDA": -1.88}, "e31_C_per_m2": {"r²SCAN+rVV10": -0.83, "r²SCAN": -0.95, "PBEsol": -0.7, "LDA": -0.46}, "e32_C_per_m2": {"r²SCAN+rVV10": -1.9, "r²SCAN": -1.66, "PBEsol": -1.64, "LDA": -1.73}, "e15_C_per_m2": {"r²SCAN+rVV10": -0.16, "r²SCAN": -0.16, "PBEsol": -0.08, "LDA": 0.02}, "e24_C_per_m2": {"r²SCAN+rVV10": 0.54, "r²SCAN": 0.56, "PBEsol": 0.61, "LDA": 0.63}, "d33f_pm_per_V": {"r²SCAN+rVV10": -6.68, "r²SCAN": -5.82, "PBEsol": -5.72, "LDA": -5.63}, "C11_C22_C33_GPa": {"r²SCAN+rVV10": [400, 373, 371], "r²SCAN": [383, 378, 381], "PBEsol": [377, 363, 363], "LDA": [408, 380, 373]}, "C23_C13_C12_GPa": {"r²SCAN+rVV10": [125, 135, 165], "r²SCAN": [129, 128, 156], "PBEsol": [127, 132, 158], "LDA": [133, 148, 176]}, "C44_C55_C66_GPa": {"r²SCAN+rVV10": [90, 82, 108], "r²SCAN": [88, 78, 105], "PBEsol": [82, 76, 101], "LDA": [85, 83, 106]}, "gap_eV": {"r²SCAN+rVV10": 4.3, "r²SCAN": 4.36, "PBEsol": 3.81, "LDA": 3.77, "HSE06": 5.43}, "lattice_constants_A": {"r²SCAN+rVV10": [5.22, 4.992, 5.071], "r²SCAN": [5.234, 5.008, 5.09], "PBEsol": [5.216, 4.997, 5.073], "LDA": [5.169, 4.955, 5.027]}, "what_explains_them_in_r²SCAN+rVV10": {"angles_deg": [88.3, 88.4, 88.5], "volume_per_cation_site_A3": 33.0, "density_g_per_cm3": 10.257, "by_element": {"Sr": {"coordination": 6.4, "bond_A": 2.445, "bader_charge_e": 1.59, "mean_born_charge_e": 2.65, "shift_against_O_pm_per_MV_per_cm": 0.5, "shift_against_O_pm_per_percent_of_strain": -2.41}, "Hf": {"coordination": 6.5, "bond_A": 2.11, "bader_charge_e": 2.71, "mean_born_charge_e": 5.14, "shift_against_O_pm_per_MV_per_cm": 0.91, "shift_against_O_pm_per_percent_of_strain": -1.27}, "O": {"coordination": 3.3, "bond_A": 2.113, "bader_charge_e": -1.36, "mean_born_charge_e": -2.57}}, "mean_stress_in_the_plane_GPa": -7.5, "anions'_mean_polar_shift_A": 0.279, "vacancies'_and_guest_anions'_sites": [{"what": "anion vacancy", "bonded_sites": ["Hf", "Hf", "Sr"], "nearest_dopant_A": 2.0, "nearest_vacancy_A": 6.8}, {"what": "anion vacancy", "bonded_sites": ["Hf", "Hf", "Sr"], "nearest_dopant_A": 2.1, "nearest_vacancy_A": 6.8}], "effective_polar_frequency_per_cm": 300, "ions'_part_of_the_permittivity_33": {"linear": 20.4, "between fields of ±1 MV/cm": 20.4}, "with_the_ions_clamped": {"e33_C_per_m2": 0.53, "C33_GPa": 454}, "ions'_part_of_e33_C_per_m2": {"linear": -2.36, "between strains of ±0.5%": -2.39}}, "second_code": {"method": "VASP 6.6.1, in r²SCAN+rVV10 at 600 eV on a shifted 2×2×2 k-mesh, from its own forces, stresses and Berry phases at our DFT code's structure, with the ions free only along our DFT code's patterns of shifts", "ions'_part_of_the_permittivity_33": {"our DFT code": 20.38, "VASP": 20.08}, "e33_C_per_m2": {"our DFT code": -1.83, "VASP": -1.92}, "C33_GPa": {"our DFT code": 371, "VASP": 374}}}, "tetragonal (P4₂/nmc)": {"orientation": "It has its fourfold axis at about 55° to the film's normal.", "mean_static_permittivity": {"r²SCAN+rVV10": 26.3, "r²SCAN": 27.2, "PBEsol": 28.9, "LDA": 26.6}, "static_permittivity_normal_to_the_film": {"r²SCAN+rVV10": 27.3, "r²SCAN": 27.6, "PBEsol": 29.1, "LDA": 28.3}, "static_permittivity's_principal_values": {"r²SCAN+rVV10": [23.8, 27.1, 28.1], "r²SCAN": [24.8, 28.2, 28.5], "PBEsol": [25.7, 29.6, 31.3], "LDA": [23.7, 27.1, 28.8]}, "mean_optical_permittivity": {"r²SCAN+rVV10": 4.62, "r²SCAN": 4.59, "PBEsol": 5.01, "LDA": 5.03}, "gap_eV": {"r²SCAN+rVV10": 4.64, "r²SCAN": 4.67, "PBEsol": 4.1, "LDA": 4.08, "HSE06": 5.79}, "lattice_constants_A": {"r²SCAN+rVV10": [5.167, 5.078, 5.085], "r²SCAN": [5.183, 5.094, 5.1], "PBEsol": [5.164, 5.077, 5.083], "LDA": [5.116, 5.029, 5.037]}, "share_of_Hf_and_Zr_with_eight_bonds_of_those_that_vacancies_allow": {"r²SCAN+rVV10": 0.22, "r²SCAN": 0.22, "PBEsol": 0.22, "LDA": 0.31}, "what_explains_them_in_r²SCAN+rVV10": {"angles_deg": [87.2, 88.8, 88.1], "volume_per_cation_site_A3": 33.29, "density_g_per_cm3": 10.167, "by_element": {"Sr": {"coordination": 7.3, "bond_A": 2.491, "bader_charge_e": 1.6, "mean_born_charge_e": 2.62, "shift_against_O_pm_per_MV_per_cm": 0.65}, "Hf": {"coordination": 6.6, "bond_A": 2.122, "bader_charge_e": 2.72, "mean_born_charge_e": 5.17, "shift_against_O_pm_per_MV_per_cm": 0.85}, "O": {"coordination": 3.3, "bond_A": 2.13, "bader_charge_e": -1.37, "mean_born_charge_e": -2.59}}, "mean_stress_in_the_plane_GPa": -3.5, "anions'_mean_tetragonal_shift_along_a_b_c_A": [0.18, 0.06, 0.07], "vacancies'_and_guest_anions'_sites": [{"what": "anion vacancy", "bonded_sites": ["Hf", "Hf", "Hf", "Sr"], "nearest_dopant_A": 2.0, "nearest_vacancy_A": 3.2}, {"what": "anion vacancy", "bonded_sites": ["Hf", "Hf", "Hf", "Sr"], "nearest_dopant_A": 2.1, "nearest_vacancy_A": 3.2}], "effective_polar_frequency_per_cm": 263, "ions'_part_of_the_permittivity_33": {"linear": 21.4, "between fields of ±1 MV/cm": 21.4}}}, "monoclinic (P2₁/c)": {"not_found": "It relaxed to a structure nearer to the tetragonal phase. It ended 0.34 Å rms from the pure tetragonal phase, with 3 atoms over 0.7 Å from its sites, and 18% of the way to the antipolar phase."}}, "changes": {"from": "HfO2 with Sr on 6.25% of the cation sites and compensating vacancies on 3.12% of the O sites, as a (111) film at 0% biaxial strain", "the polar phase's static permittivity normal to the film": {"r²SCAN+rVV10": 2.3, "r²SCAN": 1.7, "PBEsol": 2.4, "LDA": 2.8, "methods_agree_on_the_sign": "yes"}, "the polar phase's e33, in C/m²": {"r²SCAN+rVV10": -0.44, "r²SCAN": -0.17, "PBEsol": -0.26, "LDA": -0.42, "methods_agree_on_the_sign": "yes"}, "the polar phase's d33 with its plane clamped, in pm/V": {"r²SCAN+rVV10": -3.44, "r²SCAN": -2.1, "PBEsol": -2.62, "LDA": -3.11, "methods_agree_on_the_sign": "yes"}, "the tetragonal phase's static permittivity normal to the film, with its fourfold axis at about 55° to the film's normal": {"r²SCAN+rVV10": -7.0, "LDA": -1.9, "methods_agree_on_the_sign": "yes", "note": "In at least one method the other case's tetragonal cell is far from its pure phase."}}, "r²SCAN+rVV10_structure_of_the_polar_phase": {"cell_A": [[10.437, 0.14, 0.156], [0.132, 9.982, 0.156], [0.132, 0.14, 10.14]], "fractional_positions": {"Sr": "0.0042 0.0195 0.0014; 0.7481 0.5105 0.7591", "Hf": "0.9815 0.9884 0.5009; 0.0183 0.7540 0.7538; 0.0199 0.7535 0.2503; 0.9885 0.4796 0.9977; 0.9783 0.4909 0.5005; 0.0058 0.2544 0.7425; 0.0138 0.2660 0.2696; 0.7673 0.9808 0.7469; 0.7675 0.9914 0.2515; 0.7433 0.7678 0.0213; 0.7346 0.7615 0.4951; 0.7667 0.4891 0.2473; 0.7305 0.2509 0.9995; 0.7289 0.2579 0.5034; 0.4836 0.9897 0.9997; 0.4805 0.9937 0.4971; 0.5062 0.7717 0.7414; 0.5183 0.7577 0.2539; 0.4984 0.4948 0.0064; 0.4855 0.4891 0.5001; 0.5153 0.2576 0.7499; 0.5175 0.2559 0.2517; 0.2552 0.9875 0.7537; 0.2645 0.9838 0.2514; 0.2362 0.7535 0.9995; 0.2303 0.7575 0.5004; 0.2497 0.4836 0.7333; 0.2691 0.4891 0.2456; 0.2589 0.2648 0.9820; 0.2337 0.2537 0.4932", "O": "0.8575 0.8322 0.8680; 0.8827 0.8425 0.6229; 0.8727 0.8540 0.3760; 0.8785 0.8393 0.1336; 0.9556 0.5807 0.8234; 0.8211 0.5935 0.5477; 0.9368 0.5793 0.3079; 0.8146 0.5782 0.0537; 0.8811 0.3252 0.8871; 0.8765 0.3471 0.6209; 0.8663 0.3529 0.3794; 0.8883 0.3443 0.1315; 0.9320 0.0742 0.7751; 0.8065 0.0771 0.5531; 0.9403 0.0849 0.3024; 0.8018 0.0840 0.0741; 0.6162 0.8722 0.8785; 0.6292 0.8923 0.6274; 0.6158 0.8947 0.3763; 0.6300 0.8998 0.1308; 0.5701 0.6580 0.5715; 0.6888 0.6625 0.3163; 0.5781 0.6572 0.0825; 0.6062 0.3677 0.8867; 0.6187 0.3864 0.6210; 0.6196 0.3956 0.3727; 0.6376 0.3893 0.1277; 0.6747 0.1417 0.8234; 0.5610 0.1532 0.5722; 0.6818 0.1594 0.3228; 0.5543 0.1550 0.0749; 0.3681 0.8591 0.8741; 0.3739 0.8562 0.6226; 0.3683 0.8501 0.3764; 0.3883 0.8531 0.1235; 0.5172 0.6014 0.8337; 0.3261 0.5933 0.5741; 0.4332 0.5845 0.3153; 0.3254 0.5858 0.0684; 0.3709 0.3827 0.8641; 0.3746 0.3486 0.6206; 0.3690 0.3536 0.3717; 0.3872 0.3504 0.1203; 0.4128 0.1038 0.8330; 0.3109 0.0887 0.5760; 0.4283 0.0883 0.3217; 0.2966 0.0851 0.0703; 0.1226 0.8761 0.8704; 0.1289 0.8948 0.6237; 0.1169 0.8911 0.3766; 0.1436 0.8765 0.1337; 0.2082 0.6548 0.8189; 0.0741 0.6488 0.5775; 0.1867 0.6543 0.3268; 0.0770 0.6390 0.0766; 0.1240 0.3870 0.8705; 0.1269 0.3853 0.6199; 0.1205 0.3988 0.3717; 0.1340 0.3526 0.1173; 0.1639 0.1476 0.8402; 0.0610 0.1623 0.5506; 0.1831 0.1567 0.3159"}}, "notes_on_the_results": {"doubts": ["In every method the tetragonal cell has distorted with the cell's own period, and only 22 to 31% of the Hf and Zr that could have eight bonds keep them. That can halve its permittivity."]}, "run_times": ["one phase's search with PET-MAD, and its r²SCAN+rVV10 relaxations in our DFT code, 3 runs (94 atoms): 1,306 to 1,834 s each on 4 vCPUs (AMD EPYC).", "one phase's search with PET-MAD, and its r²SCAN+rVV10 relaxations in our DFT code, 3 runs (94 atoms): 2,087 to 3,249 s each on 8 vCPUs (AMD EPYC).", "one phase's r²SCAN+rVV10 relaxations in our DFT code as a clamped film, with starts and steps from PET-MAD, 3 runs (94 atoms): 156 to 668 s each on 8 vCPUs (Intel Xeon).", "r²SCAN+rVV10 relaxations and responses to fields and strains, for 2 phases, in our DFT code (94 atoms): 3,486 s on 16 vCPUs (Intel Xeon).", "the phases relaxed again in r²SCAN, in our DFT code, with steps from PET-MAD (94 atoms): 214 s on 8 vCPUs (Intel Xeon).", "r²SCAN relaxations and responses to fields and strains, for 2 phases, in our DFT code (94 atoms): 1,168 s on 16 vCPUs (AMD EPYC).", "the phases relaxed again in PBEsol, in our DFT code, with steps from PET-MAD (94 atoms): 251 s on 8 vCPUs (Intel Xeon).", "PBEsol relaxations and responses to fields and strains, for 2 phases, in our DFT code (94 atoms): 1,615 s on 16 vCPUs (Intel Xeon).", "the phases relaxed again in LDA, in our DFT code, with steps from PET-MAD (94 atoms): 261 s on 8 vCPUs (Intel Xeon).", "LDA relaxations and responses to fields and strains, for 2 phases, in our DFT code (94 atoms): 1,132 s on 16 vCPUs (AMD EPYC).", "HSE06 single points in our DFT code, with a search for lower electronic states (94 atoms): 22 s on one H100."]}